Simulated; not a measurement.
{"title": "HF breaking the last Si–O back bond of (*O)SiF₃, with NH₃ as the proton's relay, on α-quartz SiO₂(0001) with 9.7 F per nm² (after 1 HF)", "sort": "cleavage of the last back bond", "process": "chemical etching, by neutral molecules or atoms in a vacuum, with no ions, light or solvent", "equation": "(*O)SiF₃ + HF(g) + NH₃(g) → *OH + NH₃(g) + SiF₄(g)", "notation": "A star marks an atom that is bound to the rest of the solid, a dot a dangling bond, and (g) one molecule or atom in the gas.", "surface": "α-quartz SiO₂(0001) with 9.7 F per nm². The surface had already been through (*O)₂SiF₂ + HF(g) → (*O)SiF₃ + *OH. Each earlier step gave the lowest such product that a search found, whatever its barrier.", "molecules": ["HF, hydrogen fluoride", "NH₃, ammonia"], "series": [{"series": "A molecule breaks one of a surface atom's bonds (the etchant: HF; the surface: α-quartz SiO₂(0001) with 9.7 F per nm²; the site: 1; the bond: to *O (a back bond); the atom's end groups: F₃; the atom's bonds to the solid: 1; the earlier steps: 1 × HF)", "what_changes": "the proton's relay", "here": "NH₃"}, {"series": "A molecule breaks one of a surface atom's bonds (the etchant: HF; the proton's relay: NH₃; the atom's end groups: F₃; the atom's bonds to the solid: 1; the earlier steps: 1 × HF; the kind of bond: one to the solid)", "what_changes": "the surface and its site", "here": "α-quartz SiO₂(0001) with 9.7 F per nm²; site 1; (*O)SiF₃; bond to *O (a back bond)"}, {"series": "A molecule breaks one of a surface atom's bonds (the etchant: HF; the proton's relay: NH₃; the surface: α-quartz SiO₂(0001) with 9.7 F per nm²; the site: 1; the atom's end groups at first: F₂; the kind of bond: one to the solid; the earlier steps' gas: HF)", "what_changes": "the number of earlier steps on that atom", "here": "1, (*O)SiF₃, bond to *O (a back bond)"}], "method": {"slab": "The slab was cut from the bulk crystal, with five planes of Si. Its lowest layers are held at the bulk's places, and their cut bonds are capped with OH. Its top was annealed with the learned potential PET-MAD-S 1.6, and r²SCAN+rVV10 then chose among several forms. For this record DFT relaxed all but the 56 held atoms of the slab's 135 (Si₃₅H₁₅O₇₀F₁₅), in a periodic cell of 12.88 by 12.88 Å at 120° (1.44 nm²) that is 27.5 Å high. The cell's sides and the held atoms' places were set beforehand, with our DFT code, another plane-wave PAW code.", "dft": "Plane-wave PAW DFT in VASP 6.6.1, with a cutoff of 500 eV, the Γ point alone, Gaussian smearing of 0.01 eV and a dipole correction. Each gas is one molecule in a box, at the same cutoff. The PAW datasets are VASP's F_GW_new, H_GW, N_GW_new, O_GW_new and Si, whose projectors are applied in real space on slabs. Structures were converged on r²SCAN+rVV10's own forces, to 0.03 eV/Å unless a doubt says otherwise, by our optimiser, in which a learned potential only chooses the next point. Each energy is then a single point from a fresh start, with its total moment held at a whole number. Where a closed shell on a slab had orbitals that polarise easily, or a narrow gap, a start with opposed moments was tried too, and a triplet if that won, if the gap was narrow or, in r²SCAN+rVV10, if one atom had filled and empty levels close together. A molecule with a small gap was tried at other total moments. Other methods began from r²SCAN+rVV10's moments, and on a slab kept an open shell's total. The lowest state is given, and that search can miss a lower one. The values in HSE06-D3(BJ), rev-vdW-DF2 and RPBE are such single points on r²SCAN+rVV10's structures, and not those methods' own minima or saddles. RPBE has no dispersion term, so can put a state that dispersion binds, as it does a large adsorbed molecule, far too high. Short launches in RPBE start each run, seed its spins, and print the charges of r²SCAN+rVV10's orbitals, which they then hold still. Their energies and forces, of which VASP can warn, aren't used. HSE06's exact exchange is on VASP's coarser grid (PRECFOCK = Fast), which by an estimate puts about 1% of such cases off by 0.02 to 0.05 eV, or over 10% of a small value.", "search": "Paths were searched with the potential PET-MAD (PET-MAD-S 1.6, learned from r²SCAN without spin), with D3(BJ) added. From 1 choice of reacting atoms it relaxed 168 poses with the bonds half made, tried to climb from 18 of them to saddles, and drove the bonds from 16 other starts, and found 17 paths, repeats included. 5 of the lowest paths were then tried in DFT. The record gives one that runs downhill from the gas if there is one, and otherwise the lowest, preferring those without side reactions. Each saddle has a negative curvature in DFT, and was followed down on both sides. A lower path, or another reaction altogether, may exist. Any barrier between the gas and the path's start wasn't searched for in DFT. Beside those counts, a second search from 32 new starts, with another learned potential, offered DFT two further paths. The lowest product was also sought by a second search, from new starts. Adsorbed forms were then sought again, by 234 relaxations on PET-MAD, this time also keeping those in which a proton passes to a base. DFT relaxed 1 of the new forms.", "clusters": "A value “on a cluster” is the slab's in HSE06-D3(BJ), plus the named method's less HSE06-D3(BJ)'s on H11F4NO2Si3, which is cut from each structure around the reacting atoms, with H on its 6 cut bonds. A gas is its own cluster. Those runs are PySCF's, all-electron and scalar-relativistic (X2C), with density fitting and no counterpoise correction. The functionals are in x2c-TZVPPall with added diffuse functions, and the VV10 and rVV10 terms are evaluated on densities that were converged without them. CCSD(T) is on restricted Hartree–Fock orbitals in x2c-TZVPPall, with a frozen core, and without the empty natural orbitals that MP2 and HSE06 hardly fill. MP2 adds those orbitals and the step to x2c-QZVPPall with diffuse functions, without extrapolating. Whatever the cluster leaves out, such as most of a molecule's binding by dispersion, stays the hybrid's. As a test of the cut, the change from r²SCAN+rVV10 to HSE06-D3(BJ) in the barrier differs by 0.01 eV between cluster and slab, or 2% of that value. In six steps of deposition, ωB97M-V's values on a cluster lay a mean 0.07 eV (6%) from its values on the whole slab in our DFT code, mostly binding more, and 0.19 eV (25%) for one adsorption.", "zero_point_terms": "They are harmonic, from the vibrations of 12 atoms at and around the reacting bonds, with all the others held. DFT's are from central differences of 0.03 Å, which soften the turning of an X–H, so that a free H₂'s or HF's reads up to about 200i cm⁻¹. "}, "known_errors": ["Where 17 saddles from the same search were set against experiments, mostly for small molecules on silicon and metals, r²SCAN+rVV10's energy from the gas was off by 0.38 eV on average (70% of their mean size), and too low in 16. Against seven measured activation energies of eliminations from silanes, halodisilanes and germanes in the gas, r²SCAN+rVV10 with zero-point terms was off by 0.18 eV on average (8%), and missed our mark on the changes between like reactions (0.28 eV off, or about 100% of their mean size). On those molecules ωB97M-V (7%) and CCSD(T) (5%) met our marks. The highest step of one atom's removal didn't predict the measured activation energies of eight whole etches of Si and SiO₂, and missed our mark. Three of those, all by halogens or their atoms, had a stage for which no path to a stable product was found, and the other five were off by 0.8 eV on average (about 80%). These checks, and any counts of repeated searches, are from calculations in our DFT code, another code. The quickest 26 of 28 steps that were searched afresh in both codes had the same sort of outcome, though in one a search found only a part of the path. Their r²SCAN+rVV10 barriers and other energies differed by a mean 0.018 eV (under 2%), and by at most 0.05 eV but for two reaction energies (0.13 and 0.28 eV), whose searches probably found different products. The other 2 weren't compared.", "In a random 44 steps with a whole barrier, a harder search from another seed moved that by a mean 0.04 eV (3%), and lowered no highest saddle by over 0.05 eV, but in two it found only a barrier 0.3 or 0.5 eV (5 or 48%) higher. Of eight with a partial or stray path, it lowered one by 1.05 eV (75% of those barriers' mean). Of 11 with no barrier, it gave a saddle in one. ", "Energies are electronic ones, extrapolated to no smearing, with no zero-point, thermal or entropy terms and no spin–orbit coupling. They hold for this slab and coverage, and the slab's size wasn't varied for this case.", "A lower adsorbed form may still lie nearby. ", "A surface that earlier steps prepared may not be in its lowest form. "], "doubts": ["Some of these results are doubtful; see the notes after them."], "reacting_bonds": {"mechanism_searched": "The reacting Si atom gains F, and the O atom from which it parts gains H. The proton goes by way of NH₃, which takes it and gives up one of its own.", "site_and_mechanism": "by a relay", "bonds_to_form": ["Si85–F136", "N138–H137", "O78–H139"], "bonds_to_break": ["F136–H137", "N138–H139", "Si85–O78"]}, "outcome": "Two saddles were found on the path. The step's largest rise is from the path's end to the products apart.", "values": [{"quantity": "barrier", "definition": "The energy of saddle 2 less that of intermediate 1. It's the path's largest rise from a minimum to a later saddle. Each method takes its own largest such value, among the sound states that it calculated, so in RPBE it's from the path's start to saddle 2.", "eV": {"r²SCAN+rVV10": 0.71, "CCSD(T) on a cluster": 0.81, "HSE06-D3(BJ)": 0.79, "rev-vdW-DF2": 0.76, "RPBE": 1.18, "ωB97M-V on a cluster": 0.78}, "agreement": "The slab's 3 methods with dispersion span 0.08 eV, or 11% of r²SCAN+rVV10's value.", "zero_point_term_to_add_eV": {"r²SCAN+rVV10": -0.12}}, {"quantity": "saddle's energy from the gas", "definition": "The energy of saddle 2 less that of the reactants apart. It's negative where the saddle lies below the gas's level.", "eV": {"r²SCAN+rVV10": -0.52, "CCSD(T) on a cluster": -0.04, "HSE06-D3(BJ)": -0.19, "rev-vdW-DF2": -0.31, "RPBE": 0.77, "ωB97M-V on a cluster": -0.21}, "agreement": "The slab's 3 methods with dispersion agree on the sign, and span 0.33 eV, or 63% of r²SCAN+rVV10's value. RPBE, without dispersion, has the opposite sign to r²SCAN+rVV10.", "zero_point_term_to_add_eV": {"r²SCAN+rVV10": 0.14}}, {"quantity": "reverse barrier", "definition": "The energy of saddle 2 less that of the path's end. It's the largest such rise on the way back from the path's end.", "eV": {"r²SCAN+rVV10": 0.9, "CCSD(T) on a cluster": 1.06, "HSE06-D3(BJ)": 1.03, "rev-vdW-DF2": 0.99, "RPBE": 1.52, "ωB97M-V on a cluster": 0.93}, "agreement": "The slab's 3 methods with dispersion span 0.13 eV, or 14% of r²SCAN+rVV10's value.", "zero_point_term_to_add_eV": {"r²SCAN+rVV10": -0.04}}, {"quantity": "largest rise", "definition": "Each method's own largest rise from one state to a later one, between the reactants and the products, among the states that it calculated. In r²SCAN+rVV10 it's from the path's end to the products apart.", "eV": {"r²SCAN+rVV10": 1.33, "CCSD(T) on a cluster": 1.01, "HSE06-D3(BJ)": 1.13, "rev-vdW-DF2": 1.11, "RPBE": 1.18, "ωB97M-V on a cluster": 1.07}, "agreement": "The slab's 3 methods with dispersion span 0.22 eV, or 17% of r²SCAN+rVV10's value.", "zero_point_term_to_add_eV": {"r²SCAN+rVV10": -0.11}}, {"quantity": "adsorption energy", "definition": "The energy of the path's start less that of the reactants apart. It's negative where the gas binds, before it reacts. Only places near the reacting sites were searched.", "eV": {"r²SCAN+rVV10": -0.94, "CCSD(T) on a cluster": -0.67, "HSE06-D3(BJ)": -0.79, "rev-vdW-DF2": -0.84, "RPBE": -0.41, "ωB97M-V on a cluster": -0.77}, "agreement": "The slab's 3 methods with dispersion agree on the sign, and span 0.15 eV, or 16% of r²SCAN+rVV10's value. RPBE, without dispersion, has the same sign as r²SCAN+rVV10.", "zero_point_term_to_add_eV": {"r²SCAN+rVV10": 0.15}}, {"quantity": "reaction energy", "definition": "The energy of the products apart less that of the reactants apart. It's negative where the step releases energy. The surface after was relaxed from this path's end, and may not be in its lowest form.", "eV": {"r²SCAN+rVV10": -0.09, "CCSD(T) on a cluster": -0.09, "HSE06-D3(BJ)": -0.09, "rev-vdW-DF2": -0.19, "RPBE": -0.73, "ωB97M-V on a cluster": -0.08}, "agreement": "The slab's 3 methods with dispersion agree on the sign, and span 0.10 eV. RPBE, without dispersion, has the same sign as r²SCAN+rVV10.", "zero_point_term_to_add_eV": {"r²SCAN+rVV10": 0.07}}, {"quantity": "reaction energy before anything leaves", "definition": "The energy of the path's end less that of the reactants apart.", "eV": {"r²SCAN+rVV10": -1.42, "CCSD(T) on a cluster": -1.1, "HSE06-D3(BJ)": -1.22, "rev-vdW-DF2": -1.3, "RPBE": -0.75, "ωB97M-V on a cluster": -1.14}, "agreement": "The slab's 3 methods with dispersion agree on the sign, and span 0.20 eV, or 14% of r²SCAN+rVV10's value. RPBE, without dispersion, has the same sign as r²SCAN+rVV10.", "zero_point_term_to_add_eV": {"r²SCAN+rVV10": 0.18}}, {"quantity": "desorption energy of what leaves", "definition": "The energy of the products apart less that of the path's end. It includes the surface's relaxation afterwards, and no barrier to it was searched for.", "eV": {"r²SCAN+rVV10": 1.33, "CCSD(T) on a cluster": 1.01, "HSE06-D3(BJ)": 1.13, "rev-vdW-DF2": 1.11, "RPBE": 0.02, "ωB97M-V on a cluster": 1.07}, "agreement": "The slab's 3 methods with dispersion agree on the sign, and span 0.22 eV, or 17% of r²SCAN+rVV10's value.", "zero_point_term_to_add_eV": {"r²SCAN+rVV10": -0.11}}], "rate_constants": {"about": "log₁₀ of rates in s⁻¹ over one saddle at one site, by harmonic transition-state theory. Each takes its method's energies, and r²SCAN+rVV10's quantum vibrations of the atoms that the zero-point terms cover, with those under 50 cm⁻¹ raised to that. The spread is that of the methods with dispersion. It isn't the whole error, since tunnelling, other paths, anharmonic motion and the other atoms' entropy are left out. None is given where a barrier is too low for the theory, or from a molecule that the method binds by under 3kT. They haven't been checked against measurements, and aren't rates of growth or etching.", "tables": [{"of": "From intermediate 1 over saddle 2. The products lie above this saddle, so the whole step can be far slower. ", "rates": [{"celsius": 25, "log10_per_second": {"r²SCAN+rVV10": 2.2, "CCSD(T) on a cluster": 0.7, "HSE06-D3(BJ)": 0.9, "rev-vdW-DF2": 1.4, "RPBE": null, "ωB97M-V on a cluster": 1.1}, "spread_in_decades": 1.5}, {"celsius": 250, "log10_per_second": {"r²SCAN+rVV10": 6.6, "CCSD(T) on a cluster": 5.7, "HSE06-D3(BJ)": 5.8, "rev-vdW-DF2": 6.1, "RPBE": null, "ωB97M-V on a cluster": 6.0}, "spread_in_decades": 0.9}, {"celsius": 600, "log10_per_second": {"r²SCAN+rVV10": 9.0, "CCSD(T) on a cluster": 8.4, "HSE06-D3(BJ)": 8.5, "rev-vdW-DF2": 8.7, "RPBE": null, "ωB97M-V on a cluster": 8.6}, "spread_in_decades": 0.6}]}, {"of": "Backwards from the path's end over saddle 2. The molecule can desorb instead, so this doesn't rank gases by how readily they react. ", "rates": [{"celsius": 25, "log10_per_second": {"r²SCAN+rVV10": -3.4, "CCSD(T) on a cluster": -6.2, "HSE06-D3(BJ)": -5.6, "rev-vdW-DF2": -5.0, "RPBE": null, "ωB97M-V on a cluster": -3.9}, "spread_in_decades": 2.8}, {"celsius": 250, "log10_per_second": {"r²SCAN+rVV10": 2.7, "CCSD(T) on a cluster": 1.1, "HSE06-D3(BJ)": 1.5, "rev-vdW-DF2": 1.8, "RPBE": null, "ωB97M-V on a cluster": 2.4}, "spread_in_decades": 1.6}, {"celsius": 600, "log10_per_second": {"r²SCAN+rVV10": 6.0, "CCSD(T) on a cluster": 5.0, "HSE06-D3(BJ)": 5.3, "rev-vdW-DF2": 5.5, "RPBE": null, "ωB97M-V on a cluster": 5.8}, "spread_in_decades": 1.0}]}]}, "notes": ["Where two minima follow each other on the path, the saddle between them wasn't located. They can differ in conformation or in bonding.", "A separate search over sites and conformers found no product of this equation alone that lies more than 0.05 eV below this path's."], "states": {"about": "All of these are r²SCAN+rVV10's, unless a key names another method. An atom's number is its place in the cell, and a bonded neighbour is any atom within about 1.3 times the sum of the covalent radii, which at a saddle can be a mere contact. Energies count from the surface before the step, with any arriving gas far away. An imaginary wavenumber is from DFT's curvature along a direction that the optimiser's model gave, so its size is roughly a lower limit. Stiff vibrations are the harmonic ones above 1300 cm⁻¹, of the atoms around the reacting bonds alone. A slab's gap and edges are those of the whole thin slab at its k-points, surface states and underside included, so they aren't the material's own. Where a molecule has no bound empty level, its LUMO is a state of its box. The dipole is the whole cell's, and is positive where its positive end is on top. Bader's charges are from VASP's smooth valence density, in basins that critic2 found, and in tests lay up to 0.23 e from those of our DFT code (about 6% of Si's, and 10% of H's). ", "in_order": [{"state": "the surface before the step", "is": "a minimum", "lengths_Å": {"Si85–O78": 1.59}, "bonded_neighbours_Å": {"O78": "Si85 1.59, Si66 1.61", "Si85": "F133 1.56, F134 1.57, F120 1.58, O78 1.59"}, "bader_charges_e": {"O78": -1.62, "Si85": 3.29}, "gap_eV": {"r²SCAN+rVV10": 6.56, "HSE06-D3(BJ)": 7.73}, "band_edges_from_the_vacuum_eV": {"r²SCAN+rVV10": {"highest_filled": -9.24, "lowest_empty": -2.68}, "HSE06-D3(BJ)": {"highest_filled": -10.2, "lowest_empty": -2.46}}, "dipole_e_Å": -0.73, "angles_deg": {"Si85–O78–Si66": 168}}, {"state": "the first arriving gas", "is": "a molecule of HF", "lengths_Å": {"F136–H137": 0.92}, "stiff_vibrations_per_cm": [4055], "bonded_neighbours_Å": {"F136": "H137 0.92", "H137": "F136 0.92"}, "bader_charges_e": {"F136": -0.77, "H137": 0.77}, "homo_lumo_gap_eV": {"r²SCAN+rVV10": 9.72, "HSE06-D3(BJ)": 10.73}}, {"state": "the second arriving gas", "is": "a molecule of NH₃", "lengths_Å": {"N138–H139": 1.01}, "stiff_vibrations_per_cm": [1663, 1665, 3449, 3570, 3574], "bonded_neighbours_Å": {"N138": "H140 1.01, H139 1.01, H141 1.01", "H139": "N138 1.01"}, "bader_charges_e": {"N138": -1.23, "H139": 0.41}, "homo_lumo_gap_eV": {"r²SCAN+rVV10": 6.21, "HSE06-D3(BJ)": 6.75}}, {"state": "the path's start", "is": "a minimum", "energy_eV": -0.94, "lengths_Å": {"Si85–F136": 2.4, "N138–H137": 1.48, "O78–H139": 5.75, "F136–H137": 1.02, "N138–H139": 1.01, "Si85–O78": 1.61}, "stiff_vibrations_per_cm": [1653, 1660, 2350, 3451, 3566, 3576], "bonded_neighbours_Å": {"O78": "Si66 1.60, Si85 1.61", "Si85": "F134 1.57, F133 1.57, F120 1.59, O78 1.61", "F136": "H137 1.02", "H137": "F136 1.02", "N138": "H139 1.01, H141 1.01, H140 1.02", "H139": "N138 1.01"}, "bader_charges_e": {"O78": -1.62, "Si85": 3.29, "F136": -0.8, "H137": 0.71, "N138": -1.25, "H139": 0.46, "sum over the atoms from the gas": 0.04}, "gap_eV": {"r²SCAN+rVV10": 6.51, "HSE06-D3(BJ)": 7.61}, "dipole_e_Å": 0.03}, {"state": "saddle 1", "is": "a saddle", "energy_eV": -0.93, "lengths_Å": {"Si85–F136": 2.32, "N138–H137": 1.45, "O78–H139": 5.67, "F136–H137": 1.03, "N138–H139": 1.01, "Si85–O78": 1.62}, "angles_deg": {"H137–F136–Si85": 106, "O78–Si85–F136": 179, "F136–H137–N138": 175, "H139–N138–H137": 113, "N138–H139–O78": 52, "Si85–O78–H139": 30}, "stiff_vibrations_per_cm": [1324, 1653, 1660, 2196, 3455, 3569, 3580], "bonded_neighbours_Å": {"O78": "Si66 1.59, Si85 1.62", "Si85": "F134 1.57, F133 1.57, F120 1.59, O78 1.62", "F136": "H137 1.03", "H137": "F136 1.03", "N138": "H139 1.01, H141 1.01, H140 1.01", "H139": "N138 1.01"}, "bader_charges_e": {"O78": -1.62, "Si85": 3.29, "F136": -0.79, "H137": 0.7, "N138": -1.24, "H139": 0.45}, "gap_eV": {"r²SCAN+rVV10": 6.53, "HSE06-D3(BJ)": 7.7}, "dipole_e_Å": 0.14}, {"state": "intermediate 1", "is": "a minimum", "energy_eV": -1.23, "lengths_Å": {"Si85–F136": 1.74, "N138–H137": 1.07, "O78–H139": 4.74, "F136–H137": 1.53, "N138–H139": 1.02, "Si85–O78": 1.68}, "bonded_neighbours_Å": {"O78": "Si66 1.59, Si85 1.68", "Si85": "F134 1.59, F133 1.63, F120 1.65, F136 1.74, O78 1.68", "F136": "Si85 1.74", "H137": "N138 1.07", "N138": "H141 1.02, H139 1.02, H140 1.03, H137 1.07", "H139": "N138 1.02"}, "bader_charges_e": {"O78": -1.61, "Si85": 3.31, "F136": -0.83, "H137": 0.61, "N138": -1.32, "H139": 0.53}, "gap_eV": {"r²SCAN+rVV10": 6.14, "HSE06-D3(BJ)": 7.01}, "dipole_e_Å": 0.54}, {"state": "intermediate 2", "is": "a minimum", "energy_eV": -1.14, "lengths_Å": {"Si85–F136": 1.61, "N138–H137": 1.02, "O78–H139": 3.62, "F136–H137": 4.4, "N138–H139": 1.03, "Si85–O78": 1.66}}, {"state": "saddle 2", "is": "a saddle", "energy_eV": -0.52, "lengths_Å": {"Si85–F136": 1.59, "N138–H137": 1.02, "O78–H139": 1.21, "F136–H137": 4.79, "N138–H139": 1.29, "Si85–O78": 2.56}, "angles_deg": {"H137–F136–Si85": 34, "O78–Si85–F136": 172, "F136–H137–N138": 72, "H139–N138–H137": 108, "N138–H139–O78": 173, "Si85–O78–H139": 86}, "imaginary_wavenumber_per_cm": 316, "stiff_vibrations_per_cm": [1421, 1578, 1664, 1677, 3453, 3564, 3571], "bonded_neighbours_Å": {"O78": "H139 1.21, Si66 1.59", "Si85": "F136 1.59, F133 1.60, F134 1.61, F120 1.61, O77 2.03", "F136": "Si85 1.59", "H137": "N138 1.02", "N138": "H141 1.01, H140 1.01, H137 1.02, H139 1.29", "H139": "O78 1.21, N138 1.29"}, "bader_charges_e": {"O78": -1.5, "Si85": 3.29, "F136": -0.84, "H137": 0.48, "N138": -1.27, "H139": 0.6}, "gap_eV": {"r²SCAN+rVV10": 5.73, "HSE06-D3(BJ)": 6.81}, "dipole_e_Å": -0.44, "other_bonds_since_the_reactants": "O77–Si85 formed"}, {"state": "the path's end", "is": "a minimum", "energy_eV": -1.42, "lengths_Å": {"Si85–F136": 1.56, "N138–H137": 1.02, "O78–H139": 1.04, "F136–H137": 4.9, "N138–H139": 1.57, "Si85–O78": 3.87}, "stiff_vibrations_per_cm": [1345, 1648, 1665, 2375, 3439, 3549, 3561], "bonded_neighbours_Å": {"O78": "H139 1.04, Si66 1.61", "Si85": "F136 1.56, F120 1.56, F133 1.57, F134 1.57", "F136": "Si85 1.56", "H137": "N138 1.02", "N138": "H140 1.02, H141 1.02, H137 1.02", "H139": "O78 1.04"}, "bader_charges_e": {"O78": -1.52, "Si85": 3.29, "F136": -0.82, "H137": 0.46, "N138": -1.27, "H139": 0.68}, "gap_eV": {"r²SCAN+rVV10": 6.21, "HSE06-D3(BJ)": 7.26}, "dipole_e_Å": -0.14}, {"state": "the surface after the step", "is": "a minimum", "lengths_Å": {"O78–H139": 0.97}, "stiff_vibrations_per_cm": [3781], "bonded_neighbours_Å": {"O78": "H139 0.97, Si66 1.64", "H139": "O78 0.97"}, "bader_charges_e": {"O78": -1.46, "H139": 0.69}, "gap_eV": {"r²SCAN+rVV10": 6.49, "HSE06-D3(BJ)": 7.66}, "band_edges_from_the_vacuum_eV": {"r²SCAN+rVV10": {"highest_filled": -9.0, "lowest_empty": -2.52}, "HSE06-D3(BJ)": {"highest_filled": -9.96, "lowest_empty": -2.3}}, "dipole_e_Å": -0.6}, {"state": "the first leaving gas", "is": "a molecule of NH₃", "lengths_Å": {"N138–H137": 1.01}, "stiff_vibrations_per_cm": [1661, 1662, 3443, 3564, 3565], "bonded_neighbours_Å": {"H137": "N138 1.01", "N138": "H141 1.01, H140 1.01, H137 1.01"}, "bader_charges_e": {"H137": 0.39, "N138": -1.2}, "homo_lumo_gap_eV": {"r²SCAN+rVV10": 6.21, "HSE06-D3(BJ)": 6.76}}, {"state": "the second leaving gas", "is": "a molecule of SiF₄", "lengths_Å": {"Si85–F136": 1.56}, "bonded_neighbours_Å": {"Si85": "F134 1.56, F133 1.56, F120 1.56, F136 1.56", "F136": "Si85 1.56"}, "bader_charges_e": {"Si85": 3.3, "F136": -0.82}, "homo_lumo_gap_eV": {"r²SCAN+rVV10": 10.5, "HSE06-D3(BJ)": 11.51}}]}, "structures": {"about": "Positions in Å of the reacting groups and the atoms that hold them, with the vacuum along +z. The minima and saddles are r²SCAN+rVV10's. The slab is periodic in its plane, so two bonded atoms may be printed a cell apart.", "the path's start": "Si66 -2.31 12.10 12.51; O77 -5.09 10.20 12.91; O78 -2.57 11.11 13.74; Si85 -2.95 10.50 15.18; F120 -4.47 10.91 15.40; F133 -2.02 11.25 16.20; F134 -2.74 8.96 15.00; F136 -3.55 9.55 17.31; H137 -4.02 10.30 17.79; N138 -4.73 11.45 18.40; H139 -4.23 11.85 19.19; H140 -4.83 12.18 17.70; H141 -5.66 11.19 18.71", "saddle 1": "Si66 -2.31 12.10 12.52; O77 -5.08 10.21 12.89; O78 -2.57 11.12 13.75; Si85 -2.95 10.49 15.19; F120 -4.47 10.91 15.39; F133 -2.01 11.25 16.19; F134 -2.72 8.95 14.96; F136 -3.52 9.53 17.22; H137 -3.99 10.27 17.76; N138 -4.69 11.37 18.40; H139 -4.16 11.80 19.15; H140 -4.85 12.09 17.70; H141 -5.59 11.09 18.77", "saddle 2": "Si66 -2.35 12.01 12.63; O77 -5.33 10.07 13.41; O78 -2.66 11.08 13.88; Si85 -4.33 9.57 15.10; F120 -4.76 11.07 15.49; F133 -3.15 9.43 16.18; F134 -3.72 8.50 14.07; F136 -5.53 8.76 15.76; H137 -1.46 11.16 16.58; N138 -2.14 11.82 16.21; H139 -2.37 11.50 14.98; H140 -3.02 11.67 16.69; H141 -1.82 12.77 16.38", "the path's end": "Si66 -2.35 12.06 12.50; O77 -5.19 10.30 12.99; O78 -2.73 10.98 13.62; Si85 -4.46 8.61 16.14; F120 -5.15 10.02 16.16; F133 -3.37 8.61 17.26; F134 -3.75 8.42 14.76; F136 -5.53 7.52 16.44; H137 -1.85 10.75 16.61; N138 -2.42 11.46 16.17; H139 -2.61 11.19 14.63; H140 -3.32 11.48 16.63; H141 -1.98 12.36 16.35"}, "notes_on_the_results": {"doubts": ["Its highest filled level lies at its back.", "One of the potential's lowest adsorbed complexes reacted as DFT relaxed it, by this step or another, so there may be a way with no barrier."]}, "run_times": ["search for the lowest product with the learned potential PET-MAD and D3(BJ), 3 runs (135 to 141 atoms): 356 to 502 s each on 16 vCPUs (AMD EPYC).", "relaxations with the learned potential PET-MAD and D3(BJ) (135 atoms): 573 s on 8 vCPUs (AMD EPYC).", "search for the step's paths with the learned potential PET-MAD and D3(BJ) (141 atoms): 5,247 s on 16 vCPUs (AMD EPYC).", "starts for a second search with the learned potential PET-MAD and D3(BJ) (141 atoms): 839 s on 8 vCPUs (AMD EPYC).", "searches for saddles and their ends with a learned potential, and not DFT (141 atoms): 83 s on one shared H100.", "single points on a second search's paths with the learned potential PET-MAD and D3(BJ) (141 atoms): 189 s on 4 vCPUs (AMD EPYC).", "first guesses at the step's saddles with the learned potential PET-MAD and D3(BJ) (137 atoms): 604 s on 16 vCPUs (AMD EPYC).", "relaxations with a learned potential, and not DFT (132 atoms): 13 s on one shared H100.", "checks of the proposed structures with the learned potential PET-MAD and D3(BJ) (137 atoms): 48 s on 8 vCPUs (AMD EPYC).", "search for adsorbed complexes with the learned potential PET-MAD and D3(BJ), 2 runs (141 atoms): 693 to 944 s each on 16 vCPUs (AMD EPYC, Intel Xeon).", "single points of a molecule or a capped cluster in HSE06-D3(BJ), ωB97M-V, r²SCAN+rVV10, in a triple-zeta basis, in PySCF, 11 runs (2 to 21 atoms): 8 to 187 s each on 8 vCPUs (AMD EPYC, Intel Xeon).", "CCSD(T) of a molecule or a capped cluster in a triple-zeta basis, with MP2 in a quadruple-zeta one, in PySCF, 6 runs (15 to 21 atoms): 414 to 1,774 s each on 16 vCPUs (AMD EPYC, Intel Xeon).", "CCSD(T) of a molecule or a capped cluster in a triple-zeta basis, with MP2 in a quadruple-zeta one, in PySCF, 5 runs (2 to 12 atoms): 7 to 42 s each on 8 vCPUs (AMD EPYC, Intel Xeon)."]}